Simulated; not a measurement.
{"formula": "VFePt2", "space_group": "P4/mmm", "property": "magnetic ground state among collinear orders", "method": {"name": "r²SCAN", "program": "dft", "known_error": "On metals of V to Ni other than oxides and halides in our tests, it told rightly whether a magnet has a net moment or is an antiferromagnet in 82 of 96, made strong magnets' net moments 14% too large on average, and gave moments to 13 of 22 that have no magnetic order. Its competing phases and elements may have used any of our builds. Put on one zero, their energies agreed within 0.13 meV per atom in nine of ten, but about one magnetic run in fifty ended in another state."}, "notes": ["The moments are spins alone, and a site's is that within a sphere whose radius is about 0.4 of its atom's shortest bond.", "The values with spin–orbit coupling rest on a further run, with no atom moved and the spins started along c. All the others leave it out.", "r²SCAN puts the magnetic metals Cr, Fe and Co too low in energy beside many of their compounds, so one that has been made can seem unstable, most of all where that element is among its competing phases.", "Plain r²SCAN's moments in the antiferromagnetic metals that we tested were about right where the measured ones are large, but 1 to 2 μB too high where those are about 2 μB or less. Plain r²SCAN also gives moments, small or large, to many metals that have no magnetic order."], "caution": "Some of these results are doubtful; see the notes after them.", "values": {"magnetic_order": "antiferromagnetic", "kind_of_order_is_decided_in_this_method": true, "net_moment_μB_per_formula_unit": 0.0, "site_moments_μB": {"Fe": [3.27, -3.27], "Pt": [0.19, -0.19]}, "with_spin_orbit": {"sizes_of_spin_moments_μB": {"Fe": 3.27, "Pt": 0.19}}, "without_it_on_the_same_k_points": {"sizes_of_spin_moments_μB": {"Fe": 3.28, "Pt": 0.19}}, "list_of_orders": [{"order": "the ground state's order", "energy_meV_per_magnetic_atom": -21}, {"order": "spins opposed in none of the V–V pairs at 2.71 Å, none of the Fe–Fe pairs at 2.71 Å, all of the Fe–V pairs at 3.79 Å and none of the Fe–Fe pairs at 3.84 Å (0.2 μB on only half of the V)", "energy_meV_per_magnetic_atom": -12.1}, {"order": "parallel spins on Fe with V opposed (0.3 μB on V)", "energy_meV_per_magnetic_atom": 0}, {"order": "spins opposed in all of the V–V pairs at 2.71 Å, all of the Fe–Fe pairs at 2.71 Å, all of the Fe–V pairs at 3.79 Å and none of the Fe–Fe pairs at 3.84 Å (0.7 μB on V)", "energy_meV_per_magnetic_atom": 270}]}, "structure": {"cell": {"a": 2.712, "c": 7.587}, "sites": [["V", "1a", 0, 0, 0], ["Fe", "1b", 0, 0, 0.5], ["Pt", "2h", 0.5, 0.5, 0.2464]], "relaxed_in": "r²SCAN", "starting_structure": "a calculated one from the Alexandria database"}, "ground_state": {"method": "r²SCAN", "program": "dft", "energy_above_hull_meV_per_atom": 59}, "notes_on_the_results": {"notes": ["By their coarse meshes of k-points, the list's energies can be several meV off.", "The crystal lies 59 meV per atom above another structure of this formula, one built by analogy with a form of VNiPt₂, in space group Pmmn.", "Spins are parallel out to 6.06 Å, and opposed in all of the Fe–Fe pairs at 7.59 Å and in none at 7.67 Å. The spins form alternating (001) layers, 7.6 Å apart.", "This is the lowest state found from 11 collinear starts. The list's distances and energies, per Fe, are from rougher runs with fewer k-points, on the structure relaxed from parallel spins. With the two compared states relaxed and with the full k-points, this state lies 21 meV per Fe below parallel spins. The list leaves out further states, from +82 up."]}}